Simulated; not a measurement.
{"formula": "Sc2RhIr", "space_group": "P4/mmm", "property": "electric field gradients and quadrupole couplings", "method": {"name": "r²SCAN", "program": "dft", "known_error": "These runs use's own PAW data, which differ from the ground state's."}, "notes": ["The gradients are for atoms at rest. Vzz is the tensor's principal value of largest size. A coupling is the size of eQVzz/h, for the isotope's tabulated quadrupole moment Q (Stone, IAEA, INDC(NDS)-0833, 2021).", "Spin–orbit coupling is left out, which can move the gradients at and beside Ir. In our tests it moved some heavy elements' by next to nothing, and Bi's in Bi₂Se₃ by over half."], "caution": "Some of these results are doubtful; see the notes after them.", "values": {"sites": {"Sc": {"Vzz_1e21_V_per_m2": -0.06, "asymmetry": 0.0, "isotope": "45Sc", "quadrupole_coupling_size_MHz": 0.302, "highest_NQR_line_MHz": 0.065}, "Rh": {"Vzz_1e21_V_per_m2": 0.4, "asymmetry": 0.0}, "Ir": {"Vzz_1e21_V_per_m2": -1.17, "asymmetry": 0.0, "Vzz_axis": "along c", "isotope": "191Ir", "quadrupole_coupling_size_MHz": 23.1, "highest_NQR_line_MHz": 11.6}}}, "structure": {"cell": {"a": 3.208, "c": 6.432}, "sites": [["Sc", "2g", 0, 0, 0.2494], ["Rh", "1c", 0.5, 0.5, 0], ["Ir", "1d", 0.5, 0.5, 0.5]], "relaxed_in": "r²SCAN", "starting_structure": "a calculated one from the Open Quantum Materials Database"}, "ground_state": {"method": "r²SCAN", "program": "dft", "energy_above_hull_meV_per_atom": 11, "magnetic_order": "none"}, "notes_on_the_results": {"notes": ["By Löwdin's projections in the DFT code, Ir's d orbitals hold 8.12 electrons, and dxy + dx²−y² − (dxz + dyz)/2 − dz² is −0.03, with z along the axis of Vzz. These counts move charge from anions to cations, so they compare only between sites with like neighbours, and to about 0.03 electron. A positive imbalance makes Vzz more positive, but uneven p orbitals, which aren't counted, often outweigh it.", "The gradient at Ir is less sure than the known error says.", "At Sc and Rh, a coarser mesh of k-points may change the gradient by up to a quarter, or by 0.04 × 10²¹ V/m² where it is small.", "The remaining notes are on the crystal's structure and ground state.", "The crystal lies 11 meV per atom above another structure of this formula, one from the Materials Project in space group Fm-3m."]}, "run_times": {"this_property": ["r²SCAN single point with electric field gradients (4 atoms, 15,000 k-points): 70 s on 4 vCPUs (Intel Xeon).", "r²SCAN single point with electric field gradients on a coarser k-mesh as a check (4 atoms, 5,832 k-points): 52 s on 4 vCPUs (Intel Xeon).", "r²SCAN single point (4 atoms, 3,150 k-points): 26 s on 4 vCPUs (Intel Xeon).", "Together these used 9.9 vCPU-minutes."]}}